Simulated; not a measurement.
{"formula": "TiCo3Ga2", "space_group": "P-3m1", "property": "relaxed structure and formation energy", "method": {"name": "r²SCAN", "program": "dft", "known_error": "On magnetic metals in our tests, it missed measured formation enthalpies by 0.08 eV per atom and volumes by 2% on average. Its competing phases and elements may have used any of our builds. Put on one zero, their energies agreed within 0.13 meV per atom in nine of ten, but about one magnetic run in fifty ended in another state."}, "notes": ["A learned potential took the relaxation's first steps, and DFT finished it. No distortion of lower symmetry was looked for, except any that an order of spins or orbitals brings, so the crystal may be unstable against one.", "The hull is built from a list of measured and predicted phases of these elements, in the same method. Most of those were relaxed by a learned potential and then loosely by DFT, which in a few left the potential's cell as it was.", "In our tests the cohesive energies of 22 transition metals missed by 0.4 eV per atom on average, and a compound carries its elements' errors in proportion.", "The states at the Fermi level are averaged over about 0.1 eV.", "A label such as Co1 counts that element's sites, in the structure's order.", "The formation energy is relative to ω-Ti (lower in r²SCAN than its usual form), ferromagnetic fcc Co (lower in r²SCAN than its usual form) and α-Ga.", "Our list of phases has no other structure of this formula, so none was compared.", "r²SCAN puts the magnetic metals Cr, Fe and Co too low in energy beside many of their compounds, so one that has been made can seem unstable, most of all where that element is among its competing phases. In our tests, the formation energies of CoSb, Co₂P, Zr₂Co, HfCo₂, FeGe, FeSi and Cr₃Si lay about 0.1 to 0.2 eV per atom above measured ones, but those of Pt's alloys with Cr or Fe (CrPt₃, FePt, FePt₃ and Fe₃Pt) lay about as far below.", "r²SCAN can give a metal moments that are too large, or that the real one lacks, and can choose the wrong order."], "caution": "Some of these results are doubtful; see the notes after them.", "values": {"formation_energy_eV_per_atom": -0.394, "energy_above_hull_meV_per_atom": 8, "cohesive_energy_eV_per_atom": 4.48, "band_gap_eV": 0.0, "states_at_fermi_level_per_eV_per_atom": 0.25, "unenhanced_sommerfeld_coefficient_mJ_per_K2_per_mol_of_atoms": 0.6, "density_g_per_cm3": 8.33, "volume_Å3_per_atom": 12.1, "magnetic_order": "antiferromagnetic", "kind_of_order_is_decided_in_this_method": true, "net_moment_μB_per_formula_unit": 0.0, "dimensions_of_bonding": 3, "is_polar": false, "nearest_neighbours_Å": {"Co–Ga": 2.48, "Ti–Co": 2.5}, "neighbours": {"Ti": "8 Co (1 at 2.50, 6 at 2.51 and 1 at 2.52 Å) and 6 Ga (3 at 2.87 and 3 at 2.90 Å)", "Co1": "5 Ga (1 at 2.48, 3 at 2.49 and 1 at 2.53 Å), 3 Ti at 2.51 Å and 6 Co (3 at 2.89 and 3 at 2.91 Å)", "Co2": "7 Ga (3 at 2.50, 1 at 2.51 and 3 at 2.52 Å), 1 Ti at 2.50 Å and 6 Co (3 at 2.87 and 3 at 2.89 Å)", "Co3": "4 Ga (1 at 2.48 and 3 at 2.51 Å), 4 Ti (3 at 2.51 and 1 at 2.52 Å) and 6 Co (3 at 2.89 and 3 at 2.91 Å)", "Ga1": "8 Co (6 at 2.51 and 2 at 2.53 Å) and 6 Ti at 2.90 Å", "Ga2": "8 Co (2 at 2.48 and 6 at 2.50 Å) and 6 Ga at 2.91 Å", "Ga3": "8 Co at 2.48 to 2.52 Å, 3 Ti at 2.87 Å and 3 Ga at 2.91 Å"}, "lowest_mixture_of_other_formulas": [{"formula": "Co2TiGa", "space_group": "Fm-3m", "share_of_atoms": 0.667, "formation_energy_eV_per_atom": -0.509, "structure_is_from": "the Materials Project"}, {"formula": "CoGa", "space_group": "Pm-3m", "share_of_atoms": 0.333, "formation_energy_eV_per_atom": -0.189, "structure_is_from": "the Materials Project"}], "energy_above_that_mixture_meV_per_atom": 8}, "structure": {"cell": {"a": 4.092, "c": 10.011}, "sites": [["Ti", "2d", "1/3", "2/3", 0.1683], ["Co", "2c", 0, 0, 0.2526], ["Co", "2d", "1/3", "2/3", 0.4182], ["Co", "2d", "1/3", "2/3", 0.9165], ["Ga", "1a", 0, 0, 0], ["Ga", "1b", 0, 0, 0.5], ["Ga", "2d", "1/3", "2/3", 0.669]], "relaxed_in": "r²SCAN", "before_relaxation": {"source": "a calculated one from the Alexandria database", "space_group": "P-3m1", "cell": {"a": 4.108, "c": 10.055}, "sites": [["Ti", "2d", "1/3", "2/3", 0.1686], ["Co", "2c", 0, 0, 0.2521], ["Co", "2d", "1/3", "2/3", 0.418], ["Co", "2d", "1/3", "2/3", 0.9173], ["Ga", "1a", 0, 0, 0], ["Ga", "1b", 0, 0, 0.5], ["Ga", "2d", "1/3", "2/3", 0.6696]]}}, "notes_on_the_results": {"notes": ["The relaxed crystal is itself among the listed phases, one from Alexandria.", "In its magnetic order, a distortion strains the crystal by up to 2.5% and shifts atoms by up to 0.02 Å, which is averaged out in the structure that is given.", "Its electrons could fill whole bands, but these overlap the next by at least 0.84 eV."]}, "run_times": {"relaxation_and_ground_state": ["The learned potential PET-OMat, first guess at the structure, which DFT may not use (12 atoms): 8 s on 4 vCPUs (Intel Xeon).", "r²SCAN single point, 18 runs (12 atoms): from 13 s (400 k-points, light settings) to 1.7 min (400 k-points, spin-polarised, light settings) on 4 vCPUs (AMD EPYC), summing to 12 min.", "r²SCAN single point, 28 runs (spin-polarised): from 14 s to 65 s (both of those: 24 atoms, 200 k-points, light settings) on 16 vCPUs, summing to 15 min.", "r²SCAN relaxation, 3 runs (spin-polarised, 5 steps): from 10 s (12 atoms, 243 k-points) to 45 s (24 atoms, 144 k-points) on 16 vCPUs, summing to 93 s.", "r²SCAN single point, with its SCF unconverged, 2 runs (12 atoms, 400 k-points, spin-polarised, light settings): 4.9 to 5.9 min each on 4 vCPUs (AMD EPYC).", "r²SCAN single point, 2 runs (12 atoms, 400 k-points, spin-polarised, light settings): 92 s to 1.8 min each on 16 vCPUs (AMD EPYC).", "r²SCAN single point (12 atoms, 400 k-points, spin-polarised, light settings): 3.1 min on 4 vCPUs (AMD EPYC).", "r²SCAN single point with band energies (24 atoms, 288 k-points, bands at 234 k-points, spin-polarised): 1.9 min on 16 vCPUs (AMD EPYC).", "Together these used 7.5 vCPU-hours."]}}